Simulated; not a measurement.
{"formula": "NiInO3", "space_group": "R3c", "property": "magnetic ground state among collinear orders", "method": {"name": "r²SCAN+U (U = 2.4 eV on Ni)", "program": "dft", "known_error": "On oxides and halides with a U in our tests, it told rightly whether a magnet has a net moment or is an antiferromagnet in 158 of 184, missed measured ordered moments by 0.3 μB on average, and gave an order to 10 of 11 that really have none. Its competing phases and elements may have used one too. Put on one zero, their energies agreed within 0.13 meV per atom in nine of ten, but about one magnetic run in fifty ended in another state."}, "notes": ["The moments are spins alone, and a site's is that within a sphere whose radius is about 0.4 of its atom's shortest bond.", "The polarisation is averaged over about 0.1 eV."], "caution": "Some of these results are doubtful; see the notes after them.", "values": {"magnetic_order": "ferromagnetic", "kind_of_order_is_decided_in_this_method": true, "net_moment_μB_per_formula_unit": 1.0, "magnetisation_T": 0.22, "site_moments_μB": {"Ni": 1.21, "O": -0.09}, "spin_polarisation_at_fermi_level_percent": 100, "whole_band_gap_of_the_insulating_spin_eV": 2.92, "list_of_orders": [{"order": "parallel spins", "energy_meV_per_magnetic_atom": 0}, {"order": "spins opposed in 1/6 of the Ni–Ni pairs at 3.76 Å and 1/3 at 5.42 Å", "energy_meV_per_magnetic_atom": 35}, {"order": "spins opposed in 1/3 of the Ni–Ni pairs at 3.76 Å and 1/3 at 5.42 Å", "energy_meV_per_magnetic_atom": 74}, {"order": "spins opposed in 1/3 of the Ni–Ni pairs at 3.76 Å and 2/3 at 5.42 Å", "energy_meV_per_magnetic_atom": 100}, {"order": "spins opposed in all of the Ni–Ni pairs at 3.76 Å and none at 5.42 Å", "energy_meV_per_magnetic_atom": 370}]}, "structure": {"cell": {"a": 5.219, "c": 13.526}, "sites": [["Ni", "6a", 0, 0, 0], ["In", "6a", 0, 0, 0.2146], ["O", "18b", 0.0163, 0.3946, 0.2601]], "relaxed_in": "r²SCAN+U (U = 2.4 eV on Ni)", "starting_structure": "a calculated one from the Alexandria database"}, "ground_state": {"method": "r²SCAN+U", "program": "dft", "energy_above_hull_meV_per_atom": 83}, "notes_on_the_results": {"notes": ["By their coarse meshes of k-points, the list's energies can be several meV off.", "The pairs that O bridges at over 140° are Ni–O–Ni at 3.76 Å (144°).", "This is the lowest state found from nine collinear starts. The list's distances and energies, per Ni, are from rougher runs with fewer k-points, on the structure relaxed from parallel spins. With the two compared states relaxed and with the full k-points, the best other state of short period lies 76 meV per Ni higher. An order that turns over less often, as with two layers up and two down, lies closer to parallel spins, at +34 meV per Ni with the full k-points, but isn't counted as the best other state. The list leaves out further states, from +103 up.", "The Ni ions lie on a symmetry axis and, by a rough count from the net moment, may have their d level partly filled, and no run started from a Jahn–Teller distortion that alternates from ion to ion. So r²SCAN+U could have missed a gap that needs such a distortion, or an order of the orbitals or charges.", "The electrons with a U may settle in several states, and this is the lowest that a search found in this cell.", "It is a half-metal, with its gap in the minority spin.", "The crystal comes out as a metal with its U, which suits insulators: a U favours moments, and an order of charges or orbitals that would open a gap can be missed."]}}